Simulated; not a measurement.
{"formula": "RhSBr", "space_group": "F-43m", "property": "electric field gradients and quadrupole couplings", "method": {"name": "r²SCAN", "program": "dft", "known_error": "In our tests on 74 crystals, 83 quadrupole couplings of various elements lay typically 10% from the measured ones, and within 25% four times in five, though small ones can be far off."}, "notes": ["The gradients are for atoms at rest. Vzz is the tensor's principal value of largest size. A coupling is the size of eQVzz/h, for the isotope's tabulated quadrupole moment Q (Stone, IAEA, INDC(NDS)-0833, 2021).", "The remaining notes are on the crystal's structure and ground state.", "In our tests on compounds of Rh, Ir, Pd, Pt or Au with oxygen or a halogen, the gap in r²SCAN was typically 30 to 50% narrower than HSE06's, which may itself be too wide."], "structure": {"cell": {"a": 10.32}, "sites": [["Rh", "16e", 0.1175, 0.1175, 0.1175], ["S", "16e", 0.8958, 0.8958, 0.8958], ["Br", "16e", 0.3718, 0.3718, 0.3718]], "relaxed_in": "r²SCAN", "starting_structure": "a guess, made by putting other elements into another crystal's structure, and relaxing or resizing it with learned potentials"}, "values": {"sites": {"Rh": {"Vzz_1e21_V_per_m2": -3.71, "asymmetry": 0.0}, "S": {"Vzz_1e21_V_per_m2": -5.6, "asymmetry": 0.0, "isotope": "33S", "quadrupole_coupling_size_MHz": 9.4, "highest_NQR_line_MHz": 4.7}, "Br": {"Vzz_1e21_V_per_m2": -10.9, "asymmetry": 0.0, "Vzz_axis": "along ⟨111⟩", "isotope": "79Br", "quadrupole_coupling_size_MHz": 81.6, "highest_NQR_line_MHz": 40.8}}}, "ground_state": {"method": "r²SCAN", "program": "dft", "energy_above_hull_meV_per_atom": 2, "magnetic_order": "none"}, "notes_on_the_results": {"notes": ["Among the atoms of Br, Vzz lies along 4 different directions.", "By Löwdin's projections, Br's p orbital along the axis of Vzz holds 1.82 electrons, and the two across it 1.74 each on average. These counts move charge from anions to cations, so they compare only between sites with like neighbours, and to about 0.03 electron. In our tests an imbalance of under 0.2 electron followed the gradient poorly."]}, "run_times": {"this_property": ["r²SCAN single point with electric field gradients (12 atoms, 5×5×5 k-mesh): 11 s on 4 vCPUs (Intel Xeon).", "r²SCAN single point (12 atoms, 5×5×5 k-mesh): 14 s on 4 vCPUs (Intel Xeon).", "Together these used 1.7 vCPU-minutes."]}}